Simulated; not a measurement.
{"formula": "Bi2ZnFeO6", "space_group": "R3", "property": "magnetic ground state among collinear orders", "method": {"name": "r²SCAN+U (U = 2.5 eV on Fe)", "program": "dft", "known_error": "On oxides and halides with a U in our tests, it told rightly whether a magnet has a net moment or is an antiferromagnet in 158 of 184, missed measured ordered moments by 0.3 μB on average, and gave an order to 10 of 11 that really have none. Its competing phases and elements may have used one too. Put on one zero, their energies agreed within 0.13 meV per atom in nine of ten, but about one magnetic run in fifty ended in another state."}, "notes": ["The moments are spins alone, and a site's is that within a sphere whose radius is about 0.4 of its atom's shortest bond.", "A label such as Bi1 counts that element's sites, in the structure's order.", "The values with spin–orbit coupling rest on a further run, with no atom moved and the spins started along c. All the others leave it out.", "In our tests on oxides, the gap in r²SCAN with a U missed measured ones by 0.5 eV on average, and was about as often too wide as too narrow."], "caution": "Some of these results are doubtful; see the notes after them.", "values": {"magnetic_order": "antiferromagnetic", "kind_of_order_is_decided_in_this_method": false, "net_moment_μB_per_formula_unit": 0.0, "site_moments_μB": {"Bi1": [0.09, -0.09], "Fe": [3.9, -3.9], "O1": [0.24, -0.24, 0.08, -0.08], "O2": [0.18, -0.18, 0.07, -0.07]}, "with_spin_orbit": {"sizes_of_spin_moments_μB": {"Fe": 3.89, "O": {"from": 0.07, "to": 0.25}}}, "without_it_on_the_same_k_points": {"sizes_of_spin_moments_μB": {"Fe": 3.9, "O": {"from": 0.07, "to": 0.25}}}, "list_of_orders": [{"order": "the ground state's order (spins opposed in 2/3 of the Fe–Fe pairs at 5.57 Å and 1/3 at 5.72 Å)", "energy_meV_per_magnetic_atom": -40}, {"order": "spins opposed in 2/3 of the Fe–Fe pairs at 5.57 Å and 2/3 at 5.72 Å", "energy_meV_per_magnetic_atom": -39}, {"order": "spins opposed in 2/3 of the Fe–Fe pairs at 5.57 Å and half at 5.72 Å", "energy_meV_per_magnetic_atom": -38}, {"order": "spins opposed in none of the Fe–Fe pairs at 5.57 Å and all at 5.72 Å", "energy_meV_per_magnetic_atom": -18.5}, {"order": "parallel spins", "energy_meV_per_magnetic_atom": 0}]}, "structure": {"cell": {"a": 5.564, "c": 14.193}, "sites": [["Bi", "3a", 0, 0, 0], ["Bi", "3a", 0, 0, 0.4926], ["Zn", "3a", 0, 0, 0.2193], ["Fe", "3a", 0, 0, 0.7141], ["O", "9b", 0.0723, 0.7097, 0.2794], ["O", "9b", 0.0902, 0.3484, 0.7766]], "relaxed_in": "r²SCAN+U (U = 2.5 eV on Fe)", "starting_structure": "a calculated one from the Alexandria database"}, "ground_state": {"method": "r²SCAN+U", "program": "dft", "energy_above_hull_meV_per_atom": 88}, "notes_on_the_results": {"notes": ["By their coarse meshes of k-points, the list's energies can be several meV off.", "The magnetic order is undecided, since the states that were compared may fill their orbitals differently. The values are for the one that ends lowest. Spins are opposed in 2/3 of the Fe–Fe pairs at 5.56 Å and in 1/3 at 5.72 Å. The spins form alternating (101) layers, 4.6 Å apart.", "This is the lowest state found from six collinear starts. The list's distances and energies, per Fe, are from rougher runs with fewer k-points, on the structure relaxed from parallel spins. With the two compared states relaxed and with the full k-points, this state lies 46 meV per Fe below parallel spins. The list leaves out the state without moments, which lies at +2231.", "This order drops a symmetry axis through the Fe ions, whose partly filled d level can then take a filling of its orbitals that parallel spins may have missed. So its difference from parallel spins may not be a coupling of the spins, and the order is in doubt.", "In its magnetic order, a distortion strains the crystal by up to 0.5% and shifts atoms by up to 0.02 Å, which is averaged out in the structure that is given. Before that averaging, Fe has 6 O at 1.95 to 2.17 Å.", "The electrons with a U may settle in several states, and this is the lowest that a search found in this cell."]}}